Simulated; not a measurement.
{"formula": "LaRhAs", "space_group": "P-6m2", "property": "relaxed structure and formation energy", "method": {"name": "r²SCAN", "program": "dft", "known_error": "On compounds other than oxides and halides in our tests, it missed measured formation enthalpies by 0.06 eV per atom and volumes by 1.6% on average. Its competing phases and elements may have used any of our builds. Put on one zero, their energies agreed within 0.13 meV per atom in nine of ten, but about one magnetic run in fifty ended in another state."}, "notes": ["A learned potential took the relaxation's first steps, and DFT finished it. No distortion of lower symmetry was looked for, except any that an order of spins or orbitals brings, so the crystal may be unstable against one.", "The hull is built from a list of measured and predicted phases of these elements, in the same method. Most of those were relaxed by a learned potential and then loosely by DFT, which in a few left the potential's cell as it was.", "In our tests the cohesive energies of 22 transition metals missed by 0.4 eV per atom on average, and a compound carries its elements' errors in proportion.", "The states at the Fermi level are averaged over about 0.1 eV.", "The formation energy is relative to double hcp La, fcc Rh and black As (not its usual form)."], "values": {"formation_energy_eV_per_atom": -1.251, "energy_above_hull_meV_per_atom": 34, "cohesive_energy_eV_per_atom": 5.33, "band_gap_eV": 0.0, "states_at_fermi_level_per_eV_per_atom": 0.65, "unenhanced_sommerfeld_coefficient_mJ_per_K2_per_mol_of_atoms": 1.54, "density_g_per_cm3": 7.94, "volume_Å3_per_atom": 22.07, "magnetic_order": "none", "dimensions_of_bonding": 3, "is_polar": false, "nearest_neighbours_Å": {"Rh–As": 2.47, "La–Rh": 3.24}, "neighbours": {"La": "6 Rh at 3.24 Å and 6 As at 3.24 Å [LaAs₆ trigonal prism]", "Rh": "3 As at 2.47 Å and 6 La at 3.24 Å [RhAs₃ trigonal plane]", "As": "3 Rh at 2.47 Å and 6 La at 3.24 Å"}, "lowest_mixture_of_other_formulas": [{"formula": "LaRh2As", "space_group": "Cmcm", "share_of_atoms": 0.667, "formation_energy_eV_per_atom": -1.006, "structure_is_by_analogy": true}, {"formula": "LaAs", "space_group": "Fm-3m", "share_of_atoms": 0.333, "formation_energy_eV_per_atom": -1.838, "structure_is_from": "the Materials Project"}], "energy_above_that_mixture_meV_per_atom": 33}, "measured": ["Measured on LaAsRh (I41md): volume 21.84 Å³/atom (diffraction)."], "structure": {"cell": {"a": 4.277, "c": 4.18}, "sites": [["La", "1a", 0, 0, 0], ["Rh", "1d", "1/3", "2/3", 0.5], ["As", "1f", "2/3", "1/3", 0.5]], "relaxed_in": "r²SCAN", "before_relaxation": {"source": "a calculated one from the Alexandria database", "space_group": "P-6m2", "cell": {"a": 4.3, "c": 4.172}, "sites": [["La", "1a", 0, 0, 0], ["Rh", "1d", "1/3", "2/3", 0.5], ["As", "1f", "2/3", "1/3", 0.5]]}}, "notes_on_the_results": {"notes": ["Through its 6 As, La shares faces with 2 La, edges with 6 La and 6 Rh, and corners with 12 La (La–As–La 135°) and 6 Rh. Through its 3 As, Rh shares edges with 6 La, and corners with 6 La and 6 Rh (Rh–As–Rh 120°).", "The crystal lies 34 meV per atom above another structure of this formula, a measured one (COD 1532308) in space group I4_1md. That structure has a formation energy of −1.285 eV per atom and 22.0 Å³ per atom, and is listed with 6 atoms in its primitive cell. On its own mesh of k-points, that structure's gap is zero in r²SCAN.", "No lower state came from starting with parallel or opposed spins."]}, "run_times": {"relaxation_and_ground_state": ["The learned potential PET-MAD, first guess at the structure, which DFT may not use (3 atoms): 10 s on 4 vCPUs (AMD EPYC).", "r²SCAN single point, 10 runs: from 6 s (3 atoms, 576 k-points, light settings) to 19 s (6 atoms, 384 k-points, spin-polarised, light settings) on 4 vCPUs (Intel Xeon), summing to 1.8 min.", "r²SCAN relaxation (3 atoms, 9×9×9 k-mesh, 5 steps): 14 s on 4 vCPUs (Intel Xeon).", "r²SCAN relaxation (3 atoms, 16×16×16 k-mesh, 4 steps): 15 s on 16 vCPUs (Intel Xeon).", "r²SCAN single point with band energies (3 atoms, 810 k-points, bands at 255 k-points): 15 s on 4 vCPUs (Intel Xeon).", "Together these used 14 vCPU-minutes."]}}